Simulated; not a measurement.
{"series": "Core levels after a step on bare Co(0001): MCl₄ dissociates at its bond to Cl", "what_changes": "the central atom M", "about": "These values are gathered from the members' own records, and the series may have further members that aren't given here. A pair of members is compared in the methods that have both. The methods disagree on it if two put it in opposite orders, each by more than any stated margin, and it's otherwise too close to tell if one is within that margin. Signs are counted likewise. A percentage is null where the mean size is within the margin. Agreement between methods doesn't show that they're right.", "quantities": [{"quantity": "Cl 2p3/2 binding energy from the Fermi level, in eV", "methods_and_checks": ["Plane-wave PAW DFT in VASP 6.6.1, as the difference of total energies with and without a core hole, corrected on a surface for the hole's periodic images. Each functional takes the same structure, which r²SCAN+rVV10 in our DFT code relaxed, mostly from a learned potential's proposal. Each element's binding energies are tied to one measured line, so the functionals' agreement on their size shows little, and it's their changes between members that test them. The runs have a frozen core, and on our test molecules r²SCAN's 2p shifts of Al, Si, P and S were on average 6 to 7% larger than all-electron PySCF's, by up to 0.6 eV, and some metals' were off by as large a share or more. A small shift whose initial- and final-state parts nearly cancel can be off by a larger one. A member with unlike atoms of an element gives the sort that its note names. Unless the quantity names an element, that atom can be of another element from one member to the next, as the one that binds comes first. Outside metals each face has its own zero, its vacuum level, so a change of binding energy between faces includes that of their potentials, and spectra wouldn't show it as it stands. Members can differ in their site and coverage, and their own records have the known errors."], "members": [{"member": "Hf", "note": "2p3/2 of Cl, bonded to 3 Co of the surface; its sort is unchecked against measurements", "r²SCAN": 198.64, "RPBE": 198.66, "PBEsol": 198.7}, {"member": "Si", "note": "2p3/2 of Cl, bonded to 3 Co of the surface; its own record has a doubt; its sort is unchecked against measurements", "r²SCAN": 198.6, "RPBE": 198.65, "PBEsol": 198.68}, {"member": "Ti", "note": "2p3/2 of Cl, bonded to 3 Co of the surface; its sort is unchecked against measurements", "r²SCAN": 198.63, "RPBE": 198.66, "PBEsol": 198.7}], "agreement": {"margin": 0.1, "all methods": {"on_each_member's_sign": {"agree": 3, "disagree": 0}, "on_each_pair's_order": {"agree": 0, "disagree": 0, "too_close_to_tell": 3}}, "RPBE against r²SCAN": {"on_each_member's_sign": {"agree": 3, "disagree": 0}, "on_each_pair's_order": {"agree": 0, "disagree": 0, "too_close_to_tell": 3}, "mean_difference": 0.0333, "mean_absolute_difference_as_percent_of_the_mean_size": 0.0, "mean_absolute_difference_in_changes_between_members_as_percent_of_their_mean_size": null}, "PBEsol against r²SCAN": {"on_each_member's_sign": {"agree": 3, "disagree": 0}, "on_each_pair's_order": {"agree": 0, "disagree": 0, "too_close_to_tell": 3}, "mean_difference": 0.07, "mean_absolute_difference_as_percent_of_the_mean_size": 0.0, "mean_absolute_difference_in_changes_between_members_as_percent_of_their_mean_size": null}}}, {"quantity": "shift from the substrate's own line, of a surface atom that the species has changed, in eV", "methods_and_checks": ["Plane-wave PAW DFT in VASP 6.6.1, as the difference of total energies with and without a core hole, corrected on a surface for the hole's periodic images. Each functional takes the same structure, which r²SCAN+rVV10 in our DFT code relaxed, mostly from a learned potential's proposal. Each element's binding energies are tied to one measured line, so the functionals' agreement on their size shows little, and it's their changes between members that test them. The runs have a frozen core, and on our test molecules r²SCAN's 2p shifts of Al, Si, P and S were on average 6 to 7% larger than all-electron PySCF's, by up to 0.6 eV, and some metals' were off by as large a share or more. A small shift whose initial- and final-state parts nearly cancel can be off by a larger one. A member with unlike atoms of an element gives the sort that its note names. Unless the quantity names an element, that atom can be of another element from one member to the next, as the one that binds comes first. Outside metals each face has its own zero, its vacuum level, so a change of binding energy between faces includes that of their potentials, and spectra wouldn't show it as it stands. Members can differ in their site and coverage, and their own records have the known errors."], "members": [{"member": "Hf", "note": "2p3/2 of surface Co bonded to 9 Co, and to Cl of the species; its own record has a doubt; its sort is unchecked against measurements", "r²SCAN": -0.15, "RPBE": -0.2, "PBEsol": -0.2}, {"member": "Si", "note": "2p3/2 of surface Co bonded to 9 Co, and to Si of the species; its own record has a doubt; its sort is unchecked against measurements", "r²SCAN": 0.02, "RPBE": 0.04, "PBEsol": 0.01}, {"member": "Ti", "note": "2p3/2 of surface Co bonded to 9 Co, and to Ti of the species; its own record has a doubt; its sort is unchecked against measurements", "r²SCAN": 0.17, "RPBE": 0.21, "PBEsol": 0.18}], "agreement": {"margin": 0.1, "all methods": {"on_each_member's_sign": {"agree": 2, "disagree": 0, "too_close_to_tell": 1}, "on_each_pair's_order": {"agree": 3, "disagree": 0}}, "RPBE against r²SCAN": {"on_each_member's_sign": {"agree": 2, "disagree": 0, "too_close_to_tell": 1}, "on_each_pair's_order": {"agree": 3, "disagree": 0}, "mean_difference": 0.00333, "mean_absolute_difference_as_percent_of_the_mean_size": 32.4, "mean_absolute_difference_in_changes_between_members_as_percent_of_their_mean_size": 28.1}, "PBEsol against r²SCAN": {"on_each_member's_sign": {"agree": 2, "disagree": 0, "too_close_to_tell": 1}, "on_each_pair's_order": {"agree": 3, "disagree": 0}, "mean_difference": -0.0167, "mean_absolute_difference_as_percent_of_the_mean_size": 20.6, "mean_absolute_difference_in_changes_between_members_as_percent_of_their_mean_size": 18.8}}}]}